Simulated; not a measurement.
{"property": "XPS core-level shifts at a defect", "host": "α-quartz SiO₂", "formula": "SiO2", "space_group": "P3_221", "defect": "Hf on a site of Si next to an interstitial O", "symbol": "Hf_Si–O_i(0)", "charge": 0, "series": ["Core-level shifts of Hf in α-quartz SiO₂", "Core-level shifts of the host's atoms around a guest on a site of Si next to an interstitial O in α-quartz SiO₂"], "method": "Every value is calculated by DFT, and not measured, in the plane-wave PAW program VASP 6.6.1. The cell has 144 sites, on a lattice from r²SCAN in our DFT code, with one mean-value k-point, a cutoff of 410 eV and the PAW files Hf_sv_GW, O and Si_GW. The start is the lowest state of this charge in an earlier search of many sites, shapes and spins, in r²SCAN and HSE06. Its relaxation is in the meta-GGA r²SCAN, as a closed shell. That state's bonds, charges and core levels are used to choose at most three atoms, within 5.5 Å of the defect. On that structure, r²SCAN, the screened hybrid HSE06 and the GGA PBEsol give each one's binding energy as the difference of two total energies (ΔSCF), without and with a whole core hole. Its electron leaves the cell, the valence electrons relax, and the atoms and the other core electrons are held. The hole has no spin, and there is no spin–orbit coupling. Such an energy holds a constant of the PAW file, so only its shift is given, from a reference in the same supercell. Our own code aligns each cell with the perfect one by its far atoms' core levels, and takes out the potential of a charged defect's images, as Kumagai and Oba's point charges (Phys. Rev. B 89, 195205) in the crystal's calculated static permittivity. Bader charges are from critic2, with the smooth valence density summed in the whole density's basins, so they can differ from all-electron ones. The warm-ups start from neutral atoms' density, which in a charged cell draws a harmless warning from VASP's mixer (BRMIX).", "definitions": "A positive shift is to a higher binding energy. It's that between two peaks of one sample, with one Fermi level, in the limit of few defects. A defect that moves the Fermi level also moves all the peaks together, which isn't counted. A charged defect's own potential is counted, with no screening by free carriers or by a nearby defect of the other sign. The initial-state part is from the Kohn–Sham core level in the ground state, and the screening part is the rest, which is negative where the electrons screen the hole better than at the reference. The final state is the one that an SCF with a closed shell reached, and there are no satellites, widths or intensities. Few atoms lie beside a dilute defect, so a shift doesn't show that its peak could be seen. A small v is a vacancy.", "lab_check": "This method missed its lab check, whose mark was a mean miss of 25%. On 36 shifts of a host's atom with one or two known bonds changed, r²SCAN's mean miss was 0.63 eV, or 56% of the measured shifts' mean size (59% in HSE06 and 52% in PBEsol). Of the 34 that were measured at 0.3 eV or more, it gave 33 the right sign and 1 almost no shift, but it gave the smaller shift of Si–H in silicon the wrong sign. All are lines of O, C, Si, Ge or As, so no metal's line was checked, and none was measured at a lone defect in a bulk crystal. They are of the same bond at a surface, at an interface or in a film, where its strain, screening and charge differ. Our shift was too large in 13 of the 14 where our defect was charged (mostly O–H), and too small in 15 of the 22 where it was neutral. On 6 shifts between two forms of a guest, mostly in heavily doped or implanted samples, r²SCAN's mean miss was 2.55 eV (89%), with every sign right. Most of that miss is from two shifts in SiO₂ between forms of opposite charge, which it made about 2.5 times too large.", "known_error": "In our tests in r²SCAN, a cell about twice as large moved 35 shifts at 16 charged defects by a mean 0.02 eV (1.5% of their mean size) and at most 0.08, and 12 shifts at 6 neutral ones by a mean 0.04 eV (6%) and at most 0.15, at a deep defect in silicon. A cutoff of 600 eV with harder PAW files for the light elements moved 20 shifts by a mean 0.01 eV (0.7%). Like atoms' core levels in the perfect cells differ by up to 0.04 eV, and mostly by under 0.01, so a shift of under 0.1 eV means little. Searching 61 defects again, with three times the random moves, found a lower state at 7 of their 183 stable charges (4%).", "notes": ["In our tests on a few gas molecules, this PAW file for Hf, with its frozen core, made Hf 4f shifts from the HfO₂ molecule's line about 0.3 eV (19%) larger than all-electron ΔSCF's in PySCF."], "lines": [{"line": "Hf 4f", "atom": "Hf2", "which": "the defect's own Hf", "neighbours_in_r²SCAN": "5 O at 1.92 to 2.14 Å", "Bader_charge_in_r²SCAN_e": 2.59, "against": "the line of Hf_Si(0) in the same crystal", "shift_eV": {"r²SCAN": 0.15, "HSE06": 0.17, "PBEsol": 0.11}, "agreement_between_methods": "The three methods agree on the sign. They span 0.06 eV, or 42% of their mean size.", "parts_in_r²SCAN_eV": {"initial_state": 0.21, "screening": -0.06}, "alignment_and_images_included_in_r²SCAN_eV": 0.05, "reference_sites_in_r²SCAN": [{"neighbours": "4 O at 1.92 to 1.93 Å", "Bader_charge_e": 2.58}]}, {"line": "O 1s", "atom": "O1", "which": "part of the defect itself, on no site of O's own or sharing one", "neighbours_in_r²SCAN": "1 O at 1.54 Å, 1 Hf at 2.05 Å and 1 Si at 2.08 Å", "Bader_charge_in_r²SCAN_e": -0.65, "against": "the line of O in the perfect crystal", "note": "With the hole the lowest empty level lies only 0.09 eV in r²SCAN and 0.07 eV in PBEsol above the highest filled one, at this k-point, and the far atoms feel only part of the charge that they do of a hole in the perfect crystal (64% in PBEsol). So some charge may have fallen towards that hole, or another final state may lie close by, and this shift is less sure.", "shift_eV": {"r²SCAN": 0.53, "HSE06": 0.88, "PBEsol": 0.44}, "agreement_between_methods": "The three methods agree on the sign. They span 0.44 eV, or 71% of their mean size.", "parts_in_r²SCAN_eV": {"initial_state": 1.61, "screening": -1.08}, "alignment_and_images_included_in_r²SCAN_eV": 0.1, "reference_sites_in_r²SCAN": [{"neighbours": "2 Si at 1.61 to 1.62 Å", "Bader_charge_e": -1.62}]}, {"line": "O 1s", "atom": "O3", "which": "of the O at and around the defect, the one with the largest initial-state shift, which is bonded to the defect's own O", "neighbours_in_r²SCAN": "1 O at 1.54 Å, 1 Si at 1.69 Å and 1 Hf at 2.14 Å", "Bader_charge_in_r²SCAN_e": -0.87, "against": "the line of O in the perfect crystal", "note": "With the hole the lowest empty level lies only 0.16 eV in r²SCAN and 0.10 eV in PBEsol above the highest filled one, at this k-point, and the far atoms feel only part of the charge that they do of a hole in the perfect crystal (68% in PBEsol). So some charge may have fallen towards that hole, or another final state may lie close by, and this shift is less sure.", "shift_eV": {"r²SCAN": 1.46, "HSE06": 1.66, "PBEsol": 1.39}, "agreement_between_methods": "The three methods agree on the sign. They span 0.27 eV, or 18% of their mean size.", "parts_in_r²SCAN_eV": {"initial_state": 2.42, "screening": -0.96}, "alignment_and_images_included_in_r²SCAN_eV": 0.1, "reference_sites_in_r²SCAN": [{"neighbours": "2 Si at 1.61 to 1.62 Å", "Bader_charge_e": -1.62}]}], "structure_in_r²SCAN": {"shape": "One O lies between the sites, with 1 O at 1.54 Å, 1 Hf at 2.05 Å and 1 Si at 2.08 Å. One Hf lies on a 4-fold site of Si, with 5 O at 1.92 to 2.14 Å. Those two atoms are 2.05 Å apart.", "largest_force_eV_per_Å": 0.03, "triplet_above_the_closed_shell_at_this_structure_and_k_point_eV": 3.25, "nearest_and_most_shifted_atoms": {"columns": "atom, x, y and z (Å from the defect's middle), Bader charge (e), and initial-state shift (eV; Hf 4f, O 1s and Si 2p) from its own site in the perfect crystal, or for one of the defect's own atoms from its reference", "rows": ["O1 -0.296 0.981 0.016 -0.65 +1.61", "Hf2 0.297 -0.980 -0.016 +2.59 +0.21", "O3 -1.192 0.182 0.987 -0.87 +2.42", "O4 -0.840 -2.347 -0.755 -1.44 -0.35", "O5 1.409 -1.653 1.407 -1.44 -0.30", "O6 1.547 -0.509 -1.411 -1.42 -0.46", "Si7 -0.739 1.463 1.996 +3.23 +0.45", "O8 -1.327 2.842 1.409 -1.61 +0.11", "O9 2.006 2.020 -0.726 -1.61 -0.09", "O10 0.815 1.442 2.404 -1.61 +0.28", "O11 -1.576 0.713 -2.476 -1.61 +0.02", "Si12 -2.105 3.276 0.040 +3.23 +0.08", "O13 -2.973 2.079 -0.608 -1.61 +0.05", "Si14 1.973 0.947 -1.942 +3.22 -0.28", "O15 -1.087 3.781 -1.111 -1.61 -0.01", "Si16 -0.678 -3.458 -1.905 +3.22 -0.22"]}, "references": {"Hf_Si(0)": "One Hf lies on a 4-fold site of Si, with 4 O at 1.92 to 1.93 Å."}, "primitive_cell_Å": ["4.9192 0.0000 0.0000", "-2.4596 4.2602 0.0000", "0.0000 0.0000 5.4160"], "supercell_matrix": [[-2, 1, 0], [-2, -3, 0], [2, 1, 2]], "nearest_image_Å": 13}, "run_times": ["r²SCAN relaxation in VASP, with core levels and a triplet's single point (145 atoms): 1,917 s on 16 vCPUs (AMD EPYC).", "r²SCAN relaxation of the perfect cell in VASP, with core levels and Bader charges (144 atoms): 271 s on 16 vCPUs (Intel Xeon).", "r²SCAN relaxation in VASP, with core levels, a triplet's single point and Bader charges (144 atoms): 820 s on 16 vCPUs (AMD EPYC).", "r²SCAN single point in VASP, and its Bader charges in critic2, 3 runs (144 to 145 atoms): 191 to 251 s each on 16 vCPUs (AMD EPYC).", "r²SCAN single points without a core hole and with each, in VASP, from a semilocal warm-up, 3 runs (144 to 145 atoms): 248 to 1,973 s each on 16 vCPUs (AMD EPYC).", "HSE06 single point without a core hole, in VASP, from a semilocal warm-up, 3 runs (144 to 145 atoms): 608 to 767 s each on 16 vCPUs (AMD EPYC, Intel Xeon).", "HSE06 single point with a core hole, in VASP, from a semilocal warm-up, 5 runs (144 to 145 atoms): 774 to 1,828 s each on 16 vCPUs (AMD EPYC, Intel Xeon).", "PBEsol single points without a core hole and with each, in VASP, from a semilocal warm-up, 3 runs (144 to 145 atoms): 157 to 872 s each on 16 vCPUs (AMD EPYC).", "PBEsol single point without a core hole, in VASP, from a semilocal warm-up (144 atoms): 74 s on 16 vCPUs (Intel Xeon)."]}